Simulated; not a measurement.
{"formula": "MgZn3O4", "space_group": "Pmn2_1", "property": "electronic permittivity and Born charges", "method": {"name": "HSE06 perturbation theory, with the ions held, on the structure from r²SCAN", "program": "dft", "known_error": "In our tests of HSE06 on 19 crystals without moments, the electronic permittivity was typically 2% from the measured one, and at worst 35% too low."}, "notes": ["Those differ slightly, which adds to the error of any difference between the runs, and can by itself fail a check.", "The indices and the reflectance, at normal incidence, hold well below the gap and above the vibrations, and the polarisability is by Clausius and Mossotti's relation. A single permittivity is a mean over directions, and the single index and the reflectance follow from the mean electronic permittivity. The principal indices are listed lowest first, and the birefringence is their spread.", "Tensors have x along a and y in the plane of a and b, and a Born tensor is that of the atom at its site's listed position, with a row for each direction of the field. An element's sites are numbered in the structure's order.", "The structure's stability wasn't tested in HSE06.", "The remaining notes are on the crystal's structure and ground state.", "The gap of an oxide of Zn, Cd, In or tetravalent Sn in r²SCAN is often half the real one."], "caution": "Some of these results are doubtful; see the notes after them.", "structure": {"cell": {"a": 6.486, "b": 5.617, "c": 5.187}, "sites": [["Mg", "2a", 0, 0.1659, 0], ["Zn", "2a", 0, 0.8307, 0.4997], ["Zn", "4b", 0.2499, 0.3342, 0.5], ["O", "2a", 0, 0.1657, 0.6195], ["O", "2a", 0, 0.8339, 0.1175], ["O", "4b", 0.2487, 0.3326, 0.1178]], "relaxed_in": "r²SCAN", "starting_structure": "a calculated one from the Alexandria database"}, "values": {"electronic_permittivity": 3.45, "refractive_index": 1.86, "principal_refractive_indices": [1.85, 1.854, 1.866], "birefringence": 0.016, "reflectance_below_the_gap": 0.09, "electronic_polarisability_Å3_per_formula_unit": 10.1, "electronic_permittivity_tensor": [[3.44, 0, 0], [0, 3.42, 0], [0, 0, 3.48]], "born_charges_e": [{"site": "Mg", "mean": 1.92, "tensor": [[1.89, 0, 0], [0, 1.92, 0], [0, 0.01, 1.95]]}, {"site": "Zn1", "mean": 2.05, "tensor": [[1.96, 0, 0], [0, 2.12, 0.05], [0, -0.1, 2.08]]}, {"site": "Zn2", "mean": 2.04, "tensor": [[2.07, -0.06, -0.08], [0.11, 1.97, -0.03], [0.09, 0.06, 2.08]]}, {"site": "O1", "mean": -2.03, "tensor": [[-2.13, 0, 0], [0, -2.15, 0], [0, 0, -1.82]]}, {"site": "O2", "mean": -2.02, "tensor": [[-2.13, 0, 0], [0, -1.82, -0.1], [0, -0.07, -2.12]]}, {"site": "O3", "mean": -1.99, "tensor": [[-1.86, 0.15, 0.08], [0.07, -2.0, 0.05], [0.08, 0.03, -2.12]]}]}, "ground_state": {"method": "r²SCAN", "program": "dft", "energy_above_hull_meV_per_atom": 24, "magnetic_order": "none"}, "notes_on_the_results": {"notes": ["The field's k-mesh was a little too coarse. So HSE06's response is corrected by two thirds of the change that r²SCAN shows from that mesh to a converged one, since HSE06's electronic permittivity changed by about that share in our tests. Uncorrected, the mean electronic permittivity is 3.40."]}, "run_times": {"this_property": ["HSE06 single point (16 atoms, 24 k-points): 17 s on 16 vCPUs (AMD EPYC).", "HSE06 DFPT permittivity and Born charges with their ground state (16 atoms, 24 k-points): 7.6 min on 16 vCPUs (AMD EPYC).", "r²SCAN DFPT permittivity and Born charges with their ground state (16 atoms, 24 k-points): 2.0 min on 4 vCPUs (AMD EPYC).", "r²SCAN DFPT permittivity and Born charges with their ground state (16 atoms, 96 k-points, further k-points of its own for the field's response): 46 s on 16 vCPUs (AMD EPYC).", "Together these used 2.4 vCPU-hours."]}}